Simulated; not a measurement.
{"material": "amorphous Al₈₂Zr₁₈ oxide", "nominal_atomic_percent": {"Al": 31.66, "O": 61.39, "Zr": 6.95}, "how_its_cells_were_made": "The learned potential PET-MAD-S 1.6 cooled 6 melts of about 101 atoms (starting temperature 3000 to 3400 K) at 66 to 75 K/ps, with its pressure corrected to DFT's, to 45% of their starting temperature, and then to 300 K in a few ps. VASP, in r²SCAN+rVV10 without spin, then relaxed each glass's atoms and volume at 0 K. Springs kept the hot anions from pairing. So fast a quench leaves more disorder than a real glass has, and the composition may really crystallise or unmix.", "cell": "Number 5 of 6. One cell's values scatter about the glass's.", "atoms_in_the_cell": {"Al": 32, "O": 62, "Zr": 7}, "structure": {"method": "A learned potential's quench, last relaxed in r²SCAN+rVV10 by our DFT code.", "cubic_cell_side_angstrom": 10.214, "positions_angstrom": {"Al": [[7.53, 8.35, 2.54], [5.38, 5.46, 5.63], [2.57, 6.96, 4.89], [0.13, 2.45, 6.29], [6.98, 0.19, 6.87], [2.31, 8.95, 7.35], [8.83, 4.23, 8.41], [9.9, 6.49, 4.33], [8.38, 3.89, 4.59], [3.07, 9.72, 2.22], [3.44, 2.41, 0.6], [2.65, 4.13, 5.62], [0.86, 9.36, 4.46], [3.86, 5.03, 2.99], [0.88, 3.92, 3.01], [5.52, 2.64, 5.55], [6.76, 5.37, 9.82], [8.53, 3.6, 1.22], [0.22, 0.87, 2.01], [7.23, 5.79, 2.47], [9.01, 7.08, 9.97], [0.26, 1.9, 9.5], [3.89, 5.04, 8.78], [1.65, 6.03, 0.82], [3.92, 9.45, 9.49], [5.85, 3.44, 2.18], [5.51, 0.61, 2.08], [9.76, 8.46, 7.18], [0.71, 9.13, 10.17], [2.52, 1.85, 3.99], [7.75, 7.87, 5.43], [4.64, 7.12, 1.14]], "O": [[3.83, 8.68, 0.89], [0.63, 1.71, 7.8], [5.67, 5.02, 2.94], [1.43, 9.77, 1.55], [5.06, 6.02, 9.96], [8.08, 9.03, 6.78], [8.33, 6.85, 3.45], [1.89, 2.33, 9.98], [9.08, 2.29, 5.03], [3.77, 1.08, 1.75], [0.59, 7.37, 0.45], [1.08, 7.58, 4.0], [6.41, 6.89, 5.89], [7.5, 9.1, 4.2], [2.02, 9.66, 9.06], [6.22, 1.19, 0.45], [9.83, 10.17, 3.47], [6.19, 7.26, 2.01], [2.62, 4.02, 7.48], [6.81, 4.08, 5.4], [7.92, 4.14, 2.87], [9.43, 8.69, 8.97], [2.46, 4.18, 3.76], [2.34, 5.63, 9.43], [9.63, 5.73, 8.86], [9.84, 4.02, 6.99], [7.34, 6.85, 8.95], [1.27, 2.18, 2.75], [4.06, 6.25, 4.39], [5.07, 2.2, 7.24], [4.08, 3.54, 1.85], [5.58, 9.36, 6.68], [4.7, 9.54, 3.21], [8.41, 8.29, 0.98], [4.16, 1.68, 4.65], [3.04, 8.37, 5.72], [8.98, 2.03, 2.1], [4.76, 5.75, 7.38], [9.86, 0.52, 0.22], [7.09, 4.18, 8.48], [6.24, 1.97, 3.03], [9.26, 3.17, 9.79], [2.33, 0.02, 3.94], [3.05, 0.34, 6.81], [3.19, 6.23, 1.8], [6.68, 3.67, 0.63], [4.38, 4.01, 5.4], [4.22, 3.43, 9.45], [7.14, 10.01, 2.03], [0.57, 9.55, 6.17], [5.91, 9.05, 9.44], [1.13, 7.57, 7.59], [3.8, 8.18, 8.25], [1.77, 5.68, 5.79], [7.46, 1.01, 8.35], [9.97, 4.72, 4.23], [6.7, 1.19, 5.44], [1.72, 2.54, 5.5], [9.31, 7.11, 5.87], [4.11, 1.02, 9.38], [8.13, 5.59, 0.83], [0.65, 4.78, 1.56]], "Zr": [[2.89, 1.93, 7.99], [5.72, 7.57, 7.87], [6.02, 2.38, 9.05], [7.61, 9.89, 10.12], [1.11, 5.62, 7.76], [7.97, 0.91, 3.75], [4.31, 9.92, 5.21]]}}, "density": {"method": "The volume that VASP's r²SCAN+rVV10 gave after the learned potential's quench.", "known_error": "It was 4% from the measured density (root mean square) in 45 oxide glasses and dense films.", "g_per_cm3": 3.89}, "thermal_conductivity": {"method": "Calculated by the harmonic theory of Allen and Feldman, in r²SCAN+rVV10 without spin, by our plane-wave PAW DFT code. That relaxed the cell's atoms again at its volume, to 0.003 eV/Å, and found its force constants by perturbation theory, at 500 eV and Γ. They were interpolated to 4×4×4 wavevectors, with the long-ranged forces of the Born charges. A mode's diffusivity sums its couplings to the others by the heat flux, and we gave that sum's delta function a Gaussian's standard deviation of 1.5 meV, which is four spacings of the lower half of the modes. The modes have Bose–Einstein statistics, and the structure is frozen at every temperature. Anharmonicity, the long free paths of sound waves, any electrons' heat and a film's interfaces are left out.", "known_error": "It usually reads low, and it failed its check on films. For about 55 bulk oxide glasses at room temperature, it gave a median 0.8 of the measured value, and 0.65 to 1.1 for eight in ten. About a quarter of those were measured as diffusivities, which we multiplied by our own heat capacities. For 19 oxide and nitride films the median was 0.8 too, but that range was 0.5 to 1.6, and it predicted the changes between one laboratory's films no better than assuming none. In–Zn and In–Ga–Zn oxides read 0.45 to 0.75, and no oxide of Hf or Zr could be checked. Other temperatures are nearly unchecked, and the cold values can be much lower still, as Si₃N₄'s was at 100 K.", "at_300_k_w_per_m_k": 1.4, "along_x_y_and_z_at_300_k_w_per_m_k": [1.46, 1.36, 1.38], "by_temperature_w_per_m_k": {"100 K": 0.518, "150 K": 0.832, "200 K": 1.08, "250 K": 1.26, "300 K": 1.4, "400 K": 1.57, "500 K": 1.67, "600 K": 1.73}}, "dielectric_response": {"method": "Perturbation theory in r²SCAN+rVV10 by our DFT code, on a shifted 2×2×2 mesh, with the ions' part from the harmonic modes at Γ. One soft mode can dominate that part in a cell.", "known_error": "These weren't themselves checked against measurements. In 356 oxide cells both constants were a median 2% above those of a method in VASP, whose static constant erred by about 25% against measured oxides. That one was 1.6 to 1.8 times too high for five of nine films with much La or Zr, and only 0.4 to 0.6 of the four highest measured constants, those of Nb₂O₅, SrTa₂O₆, LaLuO₃ and a bismuth borate.", "electronic_dielectric_constant": 3.33, "static_dielectric_constant": 12.1, "mean_born_charges_e": {"Al": 2.88, "O": -2.02, "Zr": 4.7}}, "run_times": ["r²SCAN+rVV10 relaxation, perturbation theory with a field and Allen–Feldman sums in our DFT code (101 atoms): 356 s on 16 vCPUs (AMD EPYC)."]}